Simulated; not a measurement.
{"formula": "InGa6Al", "space_group": "Amm2", "property": "optical response and colour of a metal", "method": {"name": "r²SCAN", "program": "dft", "known_error": "In our tests on 21 metals, its reflectance near 633 nm missed the measured one by 4 percentage points in the median, but by 19 to 28 in copper, TiN and AuAl₂, and in an earlier test by 38 in VN."}, "notes": ["The spectrum is that of independent particles, without local fields or spin–orbit coupling. The free electrons' damping isn't calculated, but taken as 0.1 eV. The transitions between bands are smeared by 0.1 eV, and their lifetimes, which would smooth peaks and dips, are left out.", "A reflectance is a flat surface's at normal incidence, and the colour is that of its mirror reflection in daylight. They and ε are means over polarisations. The film is free-standing and has that mean ε, and the sunlight is AM1.5G. The sphere is far smaller than the wavelength, and a value for a range is a mean over photon energy.", "The lowest plasmon is taken as the first energy at which ε₁ rises through zero with an ε₂ under 2, or under 5 if that zero is sharp. The strongest peak of energy loss can lie far higher. Over 8 eV ε₁ often grazes zero, so the plasmon can be many eV wide, and another zero could have counted. Its energy hasn't been tested against measurement."], "caution": "The crystal's structure or ground state is in some doubt; see the notes after the results.", "values": {"unscreened_plasma_energy_of_free_electrons_eV": 10.28, "least_unscreened_plasma_energy_over_polarisations_eV": 9.05, "polarisation_of_plasmon_and_onset": "along b", "lowest_plasmon_eV": 13.36, "interband_onset_eV": null, "reflectance_percent": {"450 nm": 91, "550 nm": 91, "633 nm": 90, "650 nm": 90}, "permittivity_at_633_nm": {"ε1": -50, "ε2": 21}, "interband_ε2": {"0.5 eV": 183, "0.75 eV": 112, "1 eV": 64, "1.25 eV": 35, "1.5 eV": 27, "2 eV": 18, "3 eV": 5.3, "5 eV": 1.5}, "plasmonic_quality_−ε1/ε2_at_633_nm": 2.4, "colour_CIELAB": {"L*": 96, "a*": 0, "b*": 0, "C*": 0}, "sunlight_absorbed_by_an_opaque_piece_percent": 9, "daylight_through_a_10_nm_film_percent": 10, "width_of_hyperbolic_range_eV": 0.0, "absorption_of_a_small_sphere_in_water_um2_per_um3": {"400 to 700 nm": 2.8, "700 to 1350 nm": 0.73}, "mean_interband_ε2_from_800_to_2500_nm": 74}, "structure": {"cell": {"a": 3.71, "b": 9.54, "c": 8.597}, "sites": [["In", "2a", 0, 0, 0], ["Ga", "2a", 0, 0, 0.486], ["Ga", "2b", 0.5, 0, 0.2611], ["Ga", "4d", 0, 0.2305, 0.6632], ["Ga", "4e", 0.5, 0.251, 0.4057], ["Al", "2b", 0.5, 0, 0.7276]], "relaxed_in": "r²SCAN", "starting_structure": "a calculated one from the Alexandria database"}, "ground_state": {"method": "r²SCAN", "program": "dft", "energy_above_hull_meV_per_atom": 139, "magnetic_order": "none"}, "notes_on_the_results": {"notes": ["The free electrons' plasma energy is 10.28 eV (10.6 along a, 11.1 along b and 9.1 along c). The plasmon is given for light polarised along b, where the crystal conducts best. With the transitions between bands, the lowest plasmon lies at 13.36 eV, where that polarisation's ε₁ rises through zero and ε₂, with the free electrons' part, is 0.06.", "For light polarised along b, the ε₂ of the transitions between bands is already over 1 at 0.3 eV, the lowest energy that is looked at, so no onset is given. A clear window, in which it stays under 1 just above the plasmon, is looked for only where the plasmon lies under 5 eV.", "At 633 nm, depending on the polarisation, it reflects 92% along a, 93% along b and 86% along c, a contrast of 7 points.", "The absorption of a small sphere of it in water has no strong, clear peak between 0.5 and 5 eV, but rises to 39 μm² per μm³ by 5 eV. The sphere's plasmon needs ε₁ near −3.5 and a small ε₂.", "The remaining notes are on the crystal's structure and ground state.", "The crystal's relaxation moved far from the starting structure."]}, "run_times": {"this_property": ["r²SCAN single point with independent-particle optics (8 atoms, 400 k-points, 200-point k-mesh for the optics, 96 bands, k·p interpolation between the k-points): 2.0 min on 4 vCPUs (AMD EPYC)."]}}